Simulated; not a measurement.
{"formula": "In(NH3)F3", "space_group": "Aem2", "property": "relaxed structure and formation energy", "method": {"name": "r²SCAN+rVV10", "program": "dft", "known_error": "On layered crystals in our tests, it missed measured formation enthalpies by 0.08 eV per atom and volumes by 1.9% on average; but in 131 F-rich crystals, r²SCAN+rVV10, mostly without a U, made every volume smaller than the measured one, by 6% on average. Its competing phases and elements may have used any of our builds. Put on one zero, their energies agreed within 0.13 meV per atom in nine of ten, but about one magnetic run in fifty ended in another state."}, "notes": ["A learned potential took the relaxation's first steps, and DFT finished it. No distortion of lower symmetry was looked for, except any that an order of spins or orbitals brings, so the crystal may be unstable against one.", "The hull is built from a list of measured and predicted phases of these elements, in the same method. Most of those were relaxed by a learned potential and then loosely by DFT, which in a few left the potential's cell as it was.", "The formation energy leaves out zero-point energy, which matters with so much hydrogen, and in our tests those of compounds rich in N–H bonds lay 0.06 to 0.19 eV per atom below their measured enthalpies.", "A label such as H1 counts that element's sites, in the structure's order.", "The formation energy is relative to fcc In, N₂ molecules, H₂ molecules and F₂ molecules.", "Our list of phases has no other structure of this formula, so none was compared.", "The gap in r²SCAN+rVV10 is typically 20 to 30% too narrow, by our tests."], "values": {"formation_energy_eV_per_atom": -1.671, "energy_above_hull_meV_per_atom": 0, "cohesive_energy_eV_per_atom": 3.81, "band_gap_eV": 5.07, "gap_is_direct": true, "least_direct_gap_eV": 5.07, "density_g_per_cm3": 3.69, "volume_Å3_per_atom": 10.61, "magnetic_order": "none", "dimensions_of_bonding": 2, "is_polar": true, "nearest_neighbours_Å": {"N–H": 1.02, "H–F": 1.88, "In–F": 2.04}, "neighbours": {"In": "5 F (1 at 2.04, 2 at 2.09 and 2 at 2.10 Å) and 1 N at 2.17 Å [InF₅N octahedron, angles 87 to 94°]", "N": "3 H (2 at 1.02 and 1 at 1.03 Å) and 1 In at 2.17 Å", "H1": "1 N at 1.03 Å, facing 1 F at 1.88 Å (N–H···F 179°)", "H2": "1 N at 1.02 Å, facing 1 F at 2.14 Å (N–H···F 146°)", "F1 and F2": "2 In at 2.09 to 2.10 Å (171 to 179° apart)", "F3": "1 H at 1.88 Å (bonded to another atom) and 1 In at 2.04 Å"}, "lowest_mixture_of_other_formulas": [{"formula": "In(NH3)(NH2)F2", "space_group": "P2_1/c", "share_of_atoms": 0.417, "formation_energy_eV_per_atom": -1.108, "structure_is_from": "the Materials Project"}, {"formula": "(NH4)2InF5", "space_group": "C2/c", "share_of_atoms": 0.333, "formation_energy_eV_per_atom": -1.454, "structure_is_from": "OQMD"}, {"formula": "InF3", "space_group": "Pnma", "share_of_atoms": 0.25, "formation_energy_eV_per_atom": -2.841, "structure_is_by_analogy": true}], "energy_above_that_mixture_meV_per_atom": -14}, "structure": {"cell": {"a": 5.917, "b": 5.908, "c": 9.71}, "sites": [["In", "4c", 0.2504, 0.25, 0], ["N", "4c", 0.2161, 0.25, 0.222], ["H", "4c", 0.0478, 0.25, 0.2477], ["H", "8d", 0.2878, 0.109, 0.2641], ["F", "4a", 0, 0, 0.4836], ["F", "4b", 0.5, 0, -0.0026], ["F", "4c", 0.2626, 0.25, 0.7899]], "relaxed_in": "r²SCAN+rVV10", "before_relaxation": {"source": "a guess, made by putting other elements into another crystal's structure, and relaxing or resizing it with learned potentials", "space_group": "Aem2", "cell": {"a": 5.95, "b": 5.916, "c": 10.08}, "sites": [["In", "4c", 0.2501, 0.25, 0], ["N", "4c", 0.2144, 0.25, 0.2154], ["H", "4c", 0.0477, 0.25, 0.2413], ["H", "8d", 0.2848, 0.1098, 0.2569], ["F", "4a", 0, 0, 0.4877], ["F", "4b", 0.5, 0, 0.0008], ["F", "4c", 0.2595, 0.25, 0.7978]]}}, "notes_on_the_results": {"notes": ["Through its 1 N and 5 F, In shares corners with 4 In (In–F–In 171 to 179°).", "The strongest bonds, judged by their lengths, form layers, and the shortest contact between those is H–F at 1.88 Å. Between atoms other than H it is N–F at 2.91 Å.", "The InF₃ in the mixture lies 9 meV per atom below a measured form, which is in space group R-3c (COD 1535574).", "The relaxed crystal is itself among the listed phases, one built by analogy with a form of GaNH₃F₃.", "No moments survive from a start with parallel spins.", "The band gap is direct, at Γ."]}, "run_times": {"relaxation_and_ground_state": ["The learned potential PET-MAD, first guess at the structure, which DFT may not use (16 atoms): 13 s on 4 vCPUs (AMD EPYC).", "r²SCAN+rVV10 single point (16 atoms, 60 k-points, spin-polarised): 10 s on 4 vCPUs (AMD EPYC).", "r²SCAN+rVV10 relaxation, 2 runs (16 atoms): 7 s (240 k-points, 2 steps) and 9 s (60 k-points, 10 steps) on 16 vCPUs (AMD EPYC).", "r²SCAN+rVV10 single point with band energies (16 atoms, 60 k-points, bands at 76 k-points): 8 s on 16 vCPUs (AMD EPYC).", "r²SCAN+rVV10 single point with band energies (16 atoms, 60 k-points, bands at 4 k-points): 6 s on 4 vCPUs (AMD EPYC).", "Together these used 8.3 vCPU-minutes."]}}